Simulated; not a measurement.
{"formula": "SmNiGe2", "space_group": "Cmcm", "property": "Bader charges", "method": {"name": "r²SCAN, with Bader's analysis of the density", "program": "our DFT code", "known_error": "In our tests on ten compounds of lanthanides with 4f in the core, our DFT code's charge on the lanthanide was 0.03 to 0.08 e higher than VASP's, and no other element's differed by more."}, "notes": ["Sites are numbered by element in the order of the structure's list, and are given only where an element's atoms differ by 0.05 e or more.", "A Bader charge is not an oxidation state: in a salt it's usually smaller, and in an alloy it also counts how the atoms share the space.", "Our own script averages the atoms' charges, and gives any maximum of the density on a bond between two like atoms of a non-metal or metalloid to those atoms.", "Electrons between the atoms, as in an electride, count as an atom's unless the density has a maximum there.", "The remaining notes are on the crystal's structure and ground state.", "Sm is calculated as trivalent, with its 4f electrons held in the core, so their moment and levels are left out. Its PAW file is pslibrary's, regenerated with an added f projector that was set by agreement with VASP."], "caution": "The crystal's structure or ground state is in some doubt; see the notes after the results.", "structure": {"cell": {"a": 4.175, "b": 16.635, "c": 4.168}, "sites": [["Sm", "4c", 0, 0.1084, 0.25], ["Ni", "4c", 0, 0.319, 0.25], ["Ge", "4c", 0, 0.4576, 0.25], ["Ge", "4c", 0, 0.7494, 0.25]], "relaxed_in": "r²SCAN", "starting_structure": "a calculated one from the Materials Project"}, "values": {"mean_charges_e": {"Sm": 1.56, "Ni": -0.52, "Ge": -0.52}, "charges_of_unlike_sites_e": {"Ge1": -0.78, "Ge2": -0.25}, "mean_basin_volumes_Å3": {"Sm": 18.6, "Ni": 14.2, "Ge": 19.8}}, "ground_state": {"method": "r²SCAN", "program": "our DFT code", "energy_above_hull_meV_per_atom": 0, "magnetic_order_without_4f_moments": "none"}, "notes_on_the_results": {"notes": ["The remaining notes are on the crystal's structure and ground state.", "Learned potentials relaxed some other structures of this formula and put them higher, and DFT didn't calculate them, so one may still be lower."]}, "run_times": {"this_property": ["Our DFT code, r²SCAN single point with Bader charges (8 atoms, 576 k-points): 38 s on 4 vCPUs (AMD EPYC)."]}}